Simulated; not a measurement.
{"formula": "Sc6As3P2Se", "space_group": "C2/m", "property": "plasma frequency and Fermi velocity", "method": {"name": "r²SCAN", "program": "The DFT code and BoltzTraP2 26.3.1", "known_error": "In our tests on 28 metals, its plasma frequencies missed the measured ones by 13% in the median and were mostly too high, most of all in the magnets Fe and FeSn, at 1.7 and 2.6 times the measured."}, "notes": ["BoltzTraP2 interpolated the bands from 262 irreducible k-points. The sums over the Fermi surface are at 300 K, without spin–orbit coupling. The plasma frequency is Drude's, unscreened. All electrons are taken to have one mean free path λ, which isn't calculated. Correlations that make electrons heavier are left out."], "structure": {"cell": {"a": 16.694, "b": 3.83, "c": 7.671, "beta": 103.24}, "sites": [["Sc", "4i", 0.1691, 0, 0.0791], ["Sc", "4i", 0.1704, 0, 0.5914], ["Sc", "4i", 0.4972, 0, 0.2404], ["As", "2a", 0, 0, 0], ["As", "4i", 0.3354, 0, 0.6666], ["P", "4i", 0.3334, 0, 0.1672], ["Se", "2c", 0, 0, 0.5]], "relaxed_in": "r²SCAN", "starting_structure": "a calculated one from the Alexandria database"}, "values": {"plasma_frequency_eV": 3.34, "rms_fermi_velocity_1e5_m_per_s": 6.92, "resistivity_times_mean_free_path_1e-16_ohm_m2": 31.3, "lowest_plasma_frequency_eV": 2.96, "highest_plasma_frequency_eV": 3.6, "resistivity_times_mean_free_path_along_best_axis_1e-16_ohm_m2": 27.6, "resistivity_times_mean_free_path_along_worst_axis_1e-16_ohm_m2": 39.2}, "ground_state": {"method": "r²SCAN", "program": "dft", "energy_above_hull_meV_per_atom": 8, "magnetic_order": "none"}, "notes_on_the_results": {"notes": ["The plasma frequency is 3.60 eV along b, 3.44 at 4° from the normal to the ab plane and 2.96 at 4° from a, with a root mean square of 3.34. On their own k-mesh, these sums have 0.18 states per eV and atom at the Fermi level.", "The resistivity times λ is 27.6 × 10⁻¹⁶ Ω m² along b, 29.4 normal to the ab plane and 39.2 along a, with a harmonic mean of 31.3."]}, "run_times": {"this_property": ["r²SCAN single point with band energies, 3 runs (12 atoms, 200 k-points): from 11 s (bands at 86 k-points) to 23 s (bands at 320 k-points) on 16 vCPUs (AMD EPYC), summing to 49 s.", "BoltzTraP2, band interpolation and Boltzmann transport, 2 runs (12 atoms): 4 s (4 bands, 86 irreducible k-points) and 4 s (5 bands, 262 irreducible k-points) on 4 vCPUs (AMD EPYC).", "Together these used 14 vCPU-minutes."]}}